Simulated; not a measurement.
{"formula": "TiRhAs", "space_group": "F-43m", "property": "piezoelectric response", "method": {"name": "r²SCAN, from the Berry phases and stresses of strained cells, the Born charges and the vibrations at Γ, at 0 K", "program": "dft", "known_error": "In our tests of r²SCAN on three crystals like wurtzite, d₃₃ was 2 to 20% from the measured one, and a soft crystal's coefficients, or those whose electrons' and atoms' parts largely cancel, can be much further off."}, "notes": ["The coefficients are the independent ones of one domain, in Voigt's notation, with x along a and y in the plane of a and b. e is for a held strain, and d for a free crystal. Both change sign in the inverted crystal."], "structure": {"cell": {"a": 5.856}, "sites": [["Ti", "4a", 0, 0, 0], ["Rh", "4c", 0.25, 0.25, 0.25], ["As", "4b", 0.5, 0.5, 0.5]], "relaxed_in": "r²SCAN", "starting_structure": "a calculated one from the Open Quantum Materials Database"}, "values": {"largest_longitudinal_e_C_per_m2": 0.5, "largest_longitudinal_d_pC_per_N": 3.3, "largest_shear_d_pC_per_N": 5.7, "size_of_hydrostatic_d_pC_per_N": 0.0, "largest_longitudinal_g_mV_m_per_N": 14.8, "largest_thickness_coupling_k2_percent": 0.4, "largest_shear_thickness_coupling_k2_percent": 1.1, "largest_clamped_film_e31f_C_per_m2": 0.48, "largest_harvesting_figure_GPa": 1.0, "e_C_per_m2": {"e14": -0.44}, "d_pC_per_N": {"d14": -5.7}, "elastic_constants_GPa": {"C11": 229, "C12": 142, "C44": 76.9}}, "ground_state": {"method": "r²SCAN", "program": "dft", "energy_above_hull_meV_per_atom": 0, "magnetic_order": "none"}, "notes_on_the_results": {"notes": ["The longitudinal e is largest in size along [111], at −0.50 C/m². Of that, −0.43 comes from the electrons with the atoms held, and −0.07 from the atoms' shifts, to which the vibration at 218 cm⁻¹ (67% As, 20% Rh and 13% Ti, by kinetic energy) gives −0.50.", "A plate's most nearly longitudinal thickness vibration has a coupling k² of up to 0.4%, with the plate's normal along [111]. Along it, the static permittivity with the cell held is 24.7, and the stiffness against stretching is 273 GPa. A shear thickness vibration's k² is up to 1.1%, with the normal along [110]. Its motion is along (x, y, z) = (0.00, 0.00, 1.00), with an e of 0.44 C/m² in size and a stiffness at zero field of 76.9 GPa. The static permittivity along that normal is 24.7.", "In a film that its substrate holds in the plane, the transverse coefficient e₃₁,f, which is the charge on its faces for a stretch in the plane, is up to 0.48 C/m² in size, with the film's normal along (x, y, z) = (0.55, 0.55, 0.63). With that normal, e₃₁,f is +0.48 C/m² for a stretch along (x, y, z) = (0.71, −0.71, 0.00), against +0.45 for one across that. Of the +0.48, +0.41 comes from the electrons with the atoms held, and +0.07 from the atoms' shifts, to which the vibration at 218 cm⁻¹ (67% As, 20% Rh and 13% Ti, by kinetic energy) gives +0.47. The harvesting figure e₃₁,f²/ε is up to 1.0 GPa, with the normal along (x, y, z) = (0.55, 0.55, 0.63), where the film's relative permittivity is 24.8.", "In size, the largest longitudinal d is 3.3 pC/N, along [111]. The largest voltage coefficient g of a plate with electrodes on its faces, which is d over the free crystal's permittivity, both along its normal, is 14.8 mV m/N, along [111]. The largest shear coefficient of any cut is 5.7 pC/N in size, with the field along [001], and the shear in the plane normal to the field. The crystal isn't polar, so an equal pressure on all sides gives no polarisation.", "The remaining notes are on the crystal's structure and ground state.", "At its size, the gap in r²SCAN is typically 20 to 40% too narrow, by our tests, and can be under half the real one."]}, "run_times": {"this_property": ["r²SCAN DFPT Γ-point phonons, permittivity and Born charges with their ground state (3 atoms, 7×7×7 k-mesh, further k-points of its own for the field's response): 20 s on 4 vCPUs (Intel Xeon).", "r²SCAN single point with Berry-phase polarisation, 3 runs (3 atoms, 6×6×6 k-mesh): 6 to 8 s each on 4 vCPUs (Intel Xeon), summing to 22 s.", "Together these used 2.8 vCPU-minutes."]}}